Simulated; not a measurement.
{"formula": "BN", "space_group": "P6_3/mmc", "property": "a dopant's or impurity's charge states, levels and formation energy", "of": {"defect": "interstitial Al"}, "series": ["Guests between the atoms in BN (P6_3/mmc)", "Al between the atoms in different crystals"], "results": {"r²SCAN+rVV10": {"method": {"name": "r²SCAN+rVV10 supercell at one k-point, searched from several starting structures in PBEsol, corrected for its size, and set against HSE06's band edges, with the energies of the states that are stable or nearly so from a larger supercell of 200 atoms", "program": "VASP 6.6.1 for the supercells and the alignment of the band edges, and our DFT code for the host's permittivities, gap in HSE06 and competing phases, with our own scripts for the search, the relaxations and the size correction", "known_error": "As it's run here, against 10 measured levels of interstitials (all in Si or Ge), this method was 0.08 eV off on average, or 7% of the gap (18% at worst), where guessing mid-gap is 27% off. Any that it didn't find in the gap (2) count as at its edge. That passed our mark. The tests of the method as it's run here weren't blind: the calculation, and our rules for which values count, were refined after results on those cases had been seen, though nothing was fitted to them. Formation energies were checked only for 8 interstitial 3d metals in Si, and were 0.43 eV (16%) from measured ones on average, and mostly too low.", "formation_energies": "They are VASP's, all raised by 0.04 eV, which is our DFT code's difference from it on single points at a charge of +1, each with its own elements. That is because VASP's PAW files here are lighter."}, "values": {"host_band_gap_in_HSE06_eV": 5.51, "further_charges_may_be_stable": true, "transition_levels": [{"charges": "+3/+1", "above_valence_band_eV": 1.63, "below_conduction_band_eV": 3.88}, {"charges": "+1/0", "above_valence_band_eV": 4.0, "below_conduction_band_eV": 1.52}, {"charges": "0/-1", "above_valence_band_eV": 4.57, "below_conduction_band_eV": 0.94}], "formation_energy_with_fermi_level_at_valence_band_top_eV": {"+3": -0.4, "+2": 1.39, "+1": 2.87, "0": 6.87, "-1": 11.44}, "formation_energy_with_fermi_level_in_mid_gap_eV": 5.63, "growth_for_these_energies": {"favours_the_defect": "most", "chemical_potentials_from_elements_at_0_K_eV": {"Al": -0.54}, "in_equilibrium_with": ["elemental B", "solid AlN from the Materials Project"]}, "unpaired_electrons": {"+3": 0, "+1": 0, "0": 1, "-1": 0}, "capture_of_a_carrier": {"charge_before": 3, "captures": "electron", "zero_phonon_line_eV": 3.73, "relaxation_energy_eV": 1.19, "mean_phonon_energy_meV": 46, "huang_rhys_factor": 26.0, "classical_barrier_to_nonradiative_capture_eV": 1.35, "emission_peak_if_radiative_eV": 2.53, "emission_width_at_300_K_eV": 0.65}}, "bader_charges": {"method": "Bader's partition of r²SCAN+rVV10's density in our DFT code, on VASP's structures and spins, in units of e. They are usually much smaller than formal charges.", "by_the_cell's_charge": {"+3": {"guest": 2.52, "nearest_neighbours": [{"element": "B", "count": 6, "mean_charge": 2.29, "in_the_perfect_crystal": 2.31}, {"element": "N", "count": 6, "mean_charge": -2.36, "in_the_perfect_crystal": -2.31}]}, "+1": {"guest": 0.95, "nearest_neighbours": [{"element": "B", "count": 6, "mean_charge": 2.29, "in_the_perfect_crystal": 2.31}, {"element": "N", "count": 6, "mean_charge": -2.33, "in_the_perfect_crystal": -2.31}]}, "0": {"guest": 0.81, "nearest_neighbours": [{"element": "B", "count": 3, "mean_charge": 2.15, "in_the_perfect_crystal": 2.31}, {"element": "N", "count": 1, "mean_charge": -2.52, "in_the_perfect_crystal": -2.31}]}, "−1": {"guest": 1.5, "nearest_neighbours": [{"element": "B", "count": 2, "mean_charge": 1.3, "in_the_perfect_crystal": 2.31}, {"element": "N", "count": 2, "mean_charge": -2.34, "in_the_perfect_crystal": -2.31}]}, "−2": {"guest": 2.28, "nearest_neighbours": [{"element": "B", "count": 1, "mean_charge": 1.06, "in_the_perfect_crystal": 2.31}, {"element": "N", "count": 3, "mean_charge": -2.41, "in_the_perfect_crystal": -2.31}]}}}, "second_code": {"method": "Our DFT code repeated the stable states in r²SCAN+rVV10 as single points on VASP's structures and spins, with its own PAW files and its own energies of the elements. It then searched each for a lower electronic state, with the spin free and the atoms held. The structures, the band edges, any change in a larger supercell and any hydrogen-like estimate are taken from the first calculation, so those aren't checked.", "levels_above_valence_band": {"(+3/+1)": {"VASP_eV": 1.63, "dft_eV": 1.67, "difference_as_percent_of_the_gap": 0.7}, "(+1/0)": {"VASP_eV": 4.0, "dft_eV": 4.0, "difference_as_percent_of_the_gap": 0.2}, "(0/−1)": {"VASP_eV": 4.57, "dft_eV": 4.54, "difference_as_percent_of_the_gap": -0.5}}, "formation_energy_from_the_elements_in_mid_gap": {"VASP_eV": 5.04, "dft_eV": 5.08, "difference_as_percent": 0.8}, "search_by_charge": {"+3": "It found no state more than 0.05 eV lower.", "+1": "It found no state more than 0.05 eV lower.", "0": "It found no state more than 0.05 eV lower.", "−1": "It found no state more than 0.05 eV lower.", "−2": "It found no state more than 0.05 eV lower."}}, "g0w0": {"method": "Our DFT code ran G₀W₀ from r²SCAN, without spin–orbit coupling, on the host's own cell, with a k-mesh of 6×6×2, and on the defect's closed shells, with the supercell's 96 sites and one k-point. A closed shell's quasiparticle gives the level with the atoms held, and our own code corrects that for the cell's size, taking its charge as a point. VASP's energy of the relaxation that follows is added where an electron leaves, and subtracted where one arrives. A level that takes several electrons at once is the mean of its steps. These levels weren't converged in the cell's size or checked against measurements, and a d or f level can depend strongly on the functional from which G₀W₀ starts.", "host's_gap_eV": 6.34, "levels": {"(+3/+1)": {"r²SCAN+rVV10's_level_as_percent_of_HSE06's_gap": 30, "G₀W₀'s_level_above_its_valence_band_eV": 1.91, "as_percent_of_its_gap": 30, "steps": [{"from_charge": 3, "to_charge": 2, "G₀W₀'s_level_with_the_atoms_held_eV": 3.5, "r²SCAN+rVV10's_relaxation_energy_eV": 1.19, "change_in_a_larger_supercell_eV": -0.09}, {"from_charge": 1, "to_charge": 2, "G₀W₀'s_level_with_the_atoms_held_eV": 0.66, "r²SCAN+rVV10's_relaxation_energy_eV": 0.98, "change_in_a_larger_supercell_eV": -0.05}]}, "(+1/0)": {"r²SCAN+rVV10's_level_as_percent_of_HSE06's_gap": 72, "G₀W₀'s_level_above_its_valence_band_eV": 4.46, "as_percent_of_its_gap": 70, "steps": [{"from_charge": 1, "to_charge": 0, "G₀W₀'s_level_with_the_atoms_held_eV": 5.16, "r²SCAN+rVV10's_relaxation_energy_eV": 0.67, "change_in_a_larger_supercell_eV": -0.03}]}, "(0/−1)": {"r²SCAN+rVV10's_level_as_percent_of_HSE06's_gap": 83, "G₀W₀'s_level_above_its_valence_band_eV": 4.97, "as_percent_of_its_gap": 78, "steps": [{"from_charge": -1, "to_charge": 0, "G₀W₀'s_level_with_the_atoms_held_eV": 4.16, "r²SCAN+rVV10's_relaxation_energy_eV": 0.82}]}}}}, "HSE06": {"method": {"name": "HSE06 supercell at one k-point, with the atoms relaxed from where r²SCAN+rVV10 left them after a search in PBEsol, and also from where the other hybrid did, and corrected for its size, with r²SCAN+rVV10's changes of energy in a larger supercell of 200 atoms", "program": "Our DFT code, after the semilocal runs in VASP 6.6.1, with our own scripts for the search, the relaxations and the size correction", "known_error": "As it's run here, against 9 measured levels of interstitials (all in Si or Ge), this method was 0.13 eV off on average, or 12% of the gap (28% at worst), where guessing mid-gap is 26% off. Any that it didn't find in the gap (2) count as at its edge. That missed our pass mark, since it lacked over a fifth of the levels. It gave no value for 1 more. The tests of the method as it's run here weren't blind: the calculation, and our rules for which values count, were refined after results on those cases had been seen, though nothing was fitted to them."}, "values": {"host_band_gap_eV": 5.51, "further_charges_may_be_stable": true, "transition_levels": [{"charges": "+3/+1", "above_valence_band_eV": 1.65, "below_conduction_band_eV": 3.86}, {"charges": "+1/0", "above_valence_band_eV": 4.15, "below_conduction_band_eV": 1.37}, {"charges": "0/-1", "above_valence_band_eV": 4.48, "below_conduction_band_eV": 1.03}]}}, "DD-RSH-CAM": {"method": {"name": "DD-RSH-CAM supercell at one k-point, with the atoms relaxed from where r²SCAN+rVV10 left them after a search in PBEsol, and also from where the other hybrid did, and corrected for its size, with r²SCAN+rVV10's changes of energy in a larger supercell of 200 atoms", "program": "Our DFT code, after the semilocal runs in VASP 6.6.1, with our own scripts for the search, the relaxations and the size correction", "known_error": "As it's run here, against 9 measured levels of interstitials (all in Si or Ge), this method was 0.23 eV off on average, or 20% of the gap (54% at worst), and mostly too high, where guessing mid-gap is 26% off. Any that it didn't find in the gap (2) count as at its edge. That missed our pass mark, since it lacked over a fifth of the levels. It gave no value for 1 more. The tests of the method as it's run here weren't blind: the calculation, and our rules for which values count, were refined after results on those cases had been seen, though nothing was fitted to them."}, "values": {"host_band_gap_eV": 6.73, "stable_charges": [3, 1, 0, -1], "further_charges_may_be_stable": true, "transition_levels": [{"charges": "+3/+1", "above_valence_band_eV": 2.39, "below_conduction_band_eV": 4.34}, {"charges": "+1/0", "above_valence_band_eV": 4.89, "below_conduction_band_eV": 1.84}, {"charges": "0/-1", "above_valence_band_eV": 5.25, "below_conduction_band_eV": 1.48}]}}}, "formation_energy_from_the_elements_in_mid_gap": {"about": "The guest comes from its element at 0 K, and any atom that it replaces returns to its own, so no compound limits their chemical potentials. The Fermi level is in the middle of HSE06's gap, and each method has its own lowest charge there. The elements have r²SCAN's structures and magnetic orders in each method, but for weak moments and moves worth under 0.05 eV, and any change that r²SCAN found in a larger supercell is added in each. Unless it's noted otherwise, the r²SCAN and rev-vdW-DF2 values are VASP's, shifted by our DFT code's difference from it on single points in r²SCAN. The HSE06 value comes from the same code and supercells as its levels, with no dispersion forces. The rev-vdW-DF2 value comes from single points in VASP on r²SCAN's structures and spins, at each charge within 0.5 eV of the lowest in r²SCAN. HSE06's and rev-vdW-DF2's formation energies haven't been checked against measurements.", "r²SCAN+rVV10": {"program": "VASP, shifted towards our DFT code", "charge": 1, "energy_eV": 5.08}, "HSE06": {"program": "our DFT code", "charge": 1, "energy_eV": 5.27, "by_charge_with_fermi_level_at_valence_band_top_eV": {"+3": -0.8, "+1": 2.51, "0": 6.66, "−1": 11.14}}, "rev-vdW-DF2": {"program": "VASP, shifted towards our DFT code", "charge": 1, "energy_eV": 4.43}, "agreement": {"on_the_sign": "they agree", "spread_eV": 0.84, "spread_as_percent_of_the_mean_size": 17}}, "explaining_quantities": {"about": "These are for the first supercell, and the charges that came out stable, except those whose energy is only an estimate. Each functional relaxes from the last one's structure, and stops once it's predicted to gain under 8 meV more (16 in r²SCAN, after its first step), so distances may be a few hundredths of an Å off its own minimum, or still the last one's. One k-point can split bonds that should be equal, by as much as 6% for a soft centre in a narrow gap, and so a splitting of that size doesn't show a real distortion. A guest's move off its site may be false too. Orbitals are Kohn–Sham ones at the supercell's one k-point, which misses the band edges, and count from that functional's own valence-band top with no correction for the cell's charge, so they aren't transition levels. The nearest atoms needn't all be bonded.", "host_band_edges_on_r²SCAN+rVV10's_structure_with_the_mean_potentials_aligned": {"r²SCAN+rVV10": {"valence_band_top_eV": 0.0, "conduction_band_bottom_eV": 4.76}, "HSE06": {"valence_band_top_eV": -0.55, "conduction_band_bottom_eV": 4.96}}, "host_static_permittivity_in_r²SCAN_principal_values": [3.2, 6.3, 6.3], "r²SCAN+rVV10": {"moments_and_shares": "within VASP's atomic spheres", "by_charge": {"+3": {"nearest_atoms_Å": {"N": [2.08, 2.08, 2.08, 2.08, 2.08, 2.08], "B": [2.31, 2.31, 2.31, 2.31, 2.31, 2.31]}, "largest_move_of_a_host_atom_Å": 0.15, "the_cell's_moment_μB": 0, "highest_filled_orbital": {"eV": -0.27, "percent_on_the_guest": 0}, "lowest_empty_orbital": {"eV": 4.02, "percent_on_the_guest": 0}}, "+1": {"no_atom_moved_in_this_functional": true, "nearest_atoms_Å": {"N": [2.56, 2.56, 2.56, 2.56, 2.57, 2.58], "B": [2.56, 2.56, 2.57, 2.58, 2.58, 2.59]}, "largest_move_of_a_host_atom_Å": 0.5, "the_cell's_moment_μB": 0, "highest_filled_orbital": {"eV": 1.33, "percent_on_the_guest": 47}, "lowest_empty_orbital": {"eV": 4.28, "percent_on_the_guest": 25}}, "0": {"nearest_atoms_Å": {"N": [2.15, 2.69], "B": [2.27, 2.27, 2.44]}, "largest_move_of_a_host_atom_Å": 0.61, "the_cell's_moment_μB": 1, "moment_on_the_guest_μB": 0.1, "highest_filled_orbital": {"eV": 3.26, "percent_on_the_guest": 23}, "lowest_empty_orbital": {"eV": 4.28, "percent_on_the_guest": 25}}, "-1": {"nearest_atoms_Å": {"B": [2.03, 2.03], "N": [2.29, 2.31]}, "largest_move_of_a_host_atom_Å": 0.61, "the_cell's_moment_μB": 0, "highest_filled_orbital": {"eV": 3.21, "percent_on_the_guest": 22}, "lowest_empty_orbital": {"eV": 4.54, "percent_on_the_guest": 24}}}}, "HSE06": {"moments_and_shares": "Hirshfeld's and Voronoi's, in our DFT code", "by_charge": {"+3": {"nearest_atoms_Å": {"N": [2.08, 2.08, 2.08, 2.08, 2.08, 2.08], "B": [2.3, 2.29, 2.3, 2.3, 2.3, 2.3]}, "largest_move_of_a_host_atom_Å": 0.13, "the_cell's_moment_μB": 0, "highest_filled_orbital": {"eV": -0.26, "percent_on_the_guest": 0}, "lowest_empty_orbital": {"eV": 4.76, "percent_on_the_guest": 4}}, "+1": {"nearest_atoms_Å": {"N": [2.53, 2.53, 2.53, 2.54, 2.54, 2.55], "B": [2.54, 2.55, 2.55, 2.56, 2.56, 2.57]}, "largest_move_of_a_host_atom_Å": 0.47, "the_cell's_moment_μB": 0, "highest_filled_orbital": {"eV": 1.66, "percent_on_the_guest": 49}, "lowest_empty_orbital": {"eV": 5.17, "percent_on_the_guest": 25}}, "0": {"nearest_atoms_Å": {"N": [2.14, 2.65, 2.65], "B": [2.25, 2.27, 2.4]}, "largest_move_of_a_host_atom_Å": 0.58, "the_cell's_moment_μB": 1, "moment_on_the_guest_μB": 0.28, "highest_filled_orbital": {"eV": 3.68, "percent_on_the_guest": 28}, "lowest_empty_orbital": {"eV": 5.12, "percent_on_the_guest": 26}}, "-1": {"nearest_atoms_Å": {"B": [2.01, 2.01], "N": [2.26, 2.26]}, "largest_move_of_a_host_atom_Å": 0.55, "the_cell's_moment_μB": 0, "highest_filled_orbital": {"eV": 3.47, "percent_on_the_guest": 24}, "lowest_empty_orbital": {"eV": 5.36, "percent_on_the_guest": 26}}}}, "DD-RSH-CAM": {"moments_and_shares": "Hirshfeld's and Voronoi's, in our DFT code", "by_charge": {"+3": {"nearest_atoms_Å": {"N": [2.07, 2.07, 2.07, 2.07, 2.07, 2.08], "B": [2.29, 2.29, 2.29, 2.29, 2.29, 2.29]}, "largest_move_of_a_host_atom_Å": 0.13, "the_cell's_moment_μB": 0, "highest_filled_orbital": {"eV": -0.26, "percent_on_the_guest": 0}, "lowest_empty_orbital": {"eV": 5.97, "percent_on_the_guest": 4}}, "+1": {"nearest_atoms_Å": {"N": [2.52, 2.52, 2.52, 2.52, 2.52, 2.53], "B": [2.53, 2.53, 2.54, 2.54, 2.54, 2.55]}, "largest_move_of_a_host_atom_Å": 0.45, "the_cell's_moment_μB": 0, "highest_filled_orbital": {"eV": 1.94, "percent_on_the_guest": 49}, "lowest_empty_orbital": {"eV": 6.33, "percent_on_the_guest": 26}}, "0": {"nearest_atoms_Å": {"N": [2.12, 2.65], "B": [2.22, 2.27, 2.4]}, "largest_move_of_a_host_atom_Å": 0.57, "the_cell's_moment_μB": 1, "moment_on_the_guest_μB": 0.29, "highest_filled_orbital": {"eV": 3.85, "percent_on_the_guest": 29}, "lowest_empty_orbital": {"eV": 6.25, "percent_on_the_guest": 28}}, "-1": {"nearest_atoms_Å": {"B": [2.01, 2.01], "N": [2.25, 2.25]}, "largest_move_of_a_host_atom_Å": 0.55, "the_cell's_moment_μB": 0, "highest_filled_orbital": {"eV": 3.72, "percent_on_the_guest": 25}, "lowest_empty_orbital": {"eV": 6.54, "percent_on_the_guest": 28}}}}}, "structure": {"host": {"relaxed_in": "r²SCAN+rVV10", "relaxed_by": "our DFT code", "cell": {"a": 2.501, "c": 6.529}, "sites": [["B", "2c", "1/3", "2/3", 0.25], ["N", "2d", "1/3", "2/3", 0.75]], "starting_structure": "a measured one from the Crystallography Open Database"}, "defect_in_r²SCAN+rVV10": {"supercell_vectors_Å": [[3.751, -6.497, 6.529], [-7.502, 0.0, 6.529], [-5.001, -8.662, 0.0]], "the_16_nearest_atoms_from_the_guest_by_charge_Å": {"+3": [["N", 1.23, -0.71, -1.52], ["N", -1.23, 0.71, 1.52], ["N", 0.0, -1.42, 1.52], ["N", 1.23, 0.71, 1.52], ["N", -1.23, -0.7, -1.52], ["N", 0.0, 1.42, -1.52], ["B", 0.0, -1.49, -1.76], ["B", -1.3, -0.75, 1.76], ["B", 1.3, -0.75, 1.76], ["B", 1.29, 0.75, -1.76], ["B", 0.0, 1.5, 1.76], ["B", -1.3, 0.76, -1.76], ["B", 2.53, -1.46, -1.58], ["B", 0.0, -2.92, 1.57], ["B", -2.53, 1.46, 1.57], ["B", 2.53, 1.46, 1.57]], "+1": [["N", -1.23, -0.71, -2.13], ["N", -1.23, 0.74, 2.12], ["B", -1.24, -0.72, 2.12], ["N", 0.03, -1.44, 2.12], ["B", -1.25, 0.75, -2.11], ["N", 0.03, 1.47, -2.1], ["N", 1.29, -0.71, -2.1], ["B", 0.03, -1.45, -2.13], ["B", 1.3, 0.75, -2.1], ["B", 1.3, -0.72, 2.11], ["N", 1.28, 0.74, 2.12], ["B", 0.03, 1.48, 2.12], ["N", -2.47, -1.43, 1.88], ["N", -2.47, 1.46, -1.86], ["B", -2.48, 1.46, 1.86], ["B", -2.48, -1.43, -1.9]], "0": [["N", -0.47, -0.21, 2.09], ["B", 0.8, -0.97, 1.9], ["B", -0.48, 1.26, 1.83], ["B", -0.43, -0.19, -2.39], ["N", 0.84, -0.93, -2.38], ["N", -0.43, 1.27, -2.36], ["B", -1.73, -0.94, 1.88], ["N", 2.06, -0.21, 1.86], ["N", 0.8, 1.98, 1.9], ["N", -1.69, -0.92, -2.23], ["B", 2.08, -0.2, -2.15], ["B", 2.05, 1.25, 1.82], ["B", 0.82, 1.98, -2.16], ["N", 0.8, -2.42, 1.85], ["N", -1.74, 1.98, 1.78], ["N", 2.07, 1.25, -2.08]], "-1": [["B", 0.59, 0.52, 1.87], ["B", -0.75, -0.24, -1.88], ["N", -0.74, -0.22, 2.15], ["N", 0.56, 0.53, -2.17], ["B", -0.74, -1.66, 1.99], ["B", 1.8, -0.18, -2.0], ["B", -1.98, 0.49, 1.94], ["B", 0.55, 1.96, -1.96], ["N", 1.85, -0.24, 2.22], ["N", -0.72, -1.7, -2.26], ["N", -2.01, 0.54, -2.08], ["N", 0.54, 2.0, 2.13], ["N", 0.53, -2.37, 1.87], ["N", 1.78, -1.64, -1.9], ["B", 1.81, -1.65, 1.97], ["B", 0.52, -2.38, -2.02]], "-2, not settled": [["N", -0.32, 1.7, -0.63], ["N", -1.6, -0.62, -0.78], ["N", 0.77, -0.68, -1.71], ["B", 0.89, -0.59, 1.84], ["B", -0.81, -0.5, -2.17], ["N", -0.38, 0.13, 2.43], ["B", 2.05, 0.1, -1.49], ["B", 0.87, -2.1, -1.34], ["B", 0.86, 2.34, -1.06], ["B", -1.61, -2.04, -1.16], ["B", -0.36, 1.55, 2.42], ["N", 2.07, 1.55, -1.31], ["B", -1.61, -0.61, 2.38], ["B", -1.58, 2.33, -0.83], ["B", -2.85, 0.14, -0.88], ["N", -0.36, -2.81, -1.12]]}}}, "notes": {"on all the methods": ["Charges from +3 to −3 were calculated, in a supercell of 96 atoms whose images lie 9.9 Å apart. There, at one mean-value k-point, away from Γ, VASP relaxed 91 defect structures with PBEsol, and then, with r²SCAN+rVV10, the best at each charge that the defect held. A relaxation stops, often at its first step in the second functional, once it is predicted to gain under 4 meV more in the first or 8 meV in the second (16 after its first step), and that gain is counted. One that runs out of steps may have up to 50 meV left. The size correction (after Kumagai and Oba) uses a static permittivity of 3.2 to 6.3 by axis. Of the structures in PBEsol, 56 began from random places, at charges of +3, +2, +1, 0, −1 and −2. Where PBEsol left other forms near the best there, the lowest few were relaxed in r²SCAN+rVV10 too. Last, seven in PBEsol began from the best structure of a nearby charge. That stage, with its finds carried to nearby charges, lowered the first supercell's own state by 0.15 eV at 0, 0.34 eV at −1 and 0.07 eV at −2. Since the first supercell's size can decide between close structures, one more of them, at a charge of −2, was relaxed in r²SCAN+rVV10 in a larger one too. So were two that came of relaxing a winner's structure at a nearby charge in the first supercell, at charges of −1 and −3. For the charge −2 such a structure lies 0.32 eV (6% of HSE06's gap) below the earlier choice there, and 0.25 eV below it in the first supercell. It takes that one's place in both cells. For the charge −3 such a structure lies 0.51 eV (9% of HSE06's gap) below the earlier choice there, and 0.84 eV below it in the first supercell. It began from a structure that had won at −2, and takes the earlier one's place in both cells. A structure that was replaced didn't go on to the hybrids, in which it could be the lower.", "Only its likeliest places and some random ones were calculated, so a lower one may have been missed.", "A guest that takes a host atom's site, and leaves that atom between the others, can count as this defect too, but the search often misses such forms. The values aren't compared with those of the two as separate defects, which may cost less.", "Only the nearest neighbours are listed, so longer bonds may be left out.", "Every value leaves out spin–orbit coupling, which in r²SCAN+rVV10 hardly changes the host's gap.", "The host was relaxed with its symmetry kept. On a coarser k-mesh that both codes took, VASP's gap with the supercell's PAW files differs from our DFT code's in HSE06 by −0.008 eV (−0.1%), and in DD-RSH-CAM by −0.008 eV (−0.1%).", "DD-RSH-CAM's share of exact exchange comes from the electronic permittivity in r²SCAN, and wasn't made self-consistent. Fitted to the screening in the random-phase approximation on r²SCAN's bands, its inverse range is 1.42 Å⁻¹.", "The search can still miss a lower structure. In 91 settled defects of a random sample, twelve further random starting structures at each charge that they held lowered the least energy at some Fermi level by over 0.1 eV in 11, in r²SCAN's first supercell. The median of those falls was 0.4 eV (17% of the gap), and the largest 1.9 eV. Counting unstable charges too, 27 of 424 states fell by over 0.1 eV. This record's values include no such further random structures.", "At a charge of 0, −1 and −2, the stage with random starts replaced the search's earlier state, for a gain of under 0.5 eV. That earlier state may not have gone on to any larger supercell or hybrid, where it could be the lower. ", "To scale any error here, 0.1 eV is 1.8% of this crystal's gap in HSE06. The tests and other runs of ours that the methods' notes cite mostly used earlier builds of the programs."], "on r²SCAN+rVV10": ["Aligned by the mean electrostatic potential, HSE06's valence-band top lies 0.55 eV below r²SCAN+rVV10's, and its conduction-band bottom 0.21 eV above r²SCAN+rVV10's, whose gap is 4.76 eV with the supercell's settings. Unless it is said below, a deep level stays put while those edges move, so its depth changes by that edge's shift.", "With r²SCAN+rVV10, VASP also relaxed the states that are stable or nearly so in a larger supercell, of 200 atoms whose images lie 12.5 Å apart, and corrected them likewise. That changed their energies by +0.06 eV at +3, −0.03 eV at +2, −0.08 eV at +1, −0.11 eV at 0, −0.12 eV at −1, −0.31 eV at −2 and −0.32 eV at −3. The results include those changes, while the structures and the relaxation that follows a capture are the first cell's. Any other charge takes the change of the nearest one that was repeated, or of that one's earlier structure where the larger cell chose another. Counting from the valence-band top, and with the structures that the larger cell chose, the first cell alone gave (+3/+1) at 1.70 eV; (+1/0) at 4.03 eV; (0/−1) at 4.57 eV. Not all of that is settled. A still larger cell might move (−1/−2) by up to as much again, either way.", "The level (+3/+1) takes more than one electron at once (negative U), and there the charge +2 lies 0.15 eV higher.", "At a charge of +3, it has 6 N at 2.08 Å and 6 B at 2.31 Å. At a charge of +1, it has 6 B at 2.56 to 2.59 Å and 6 N at 2.56 to 2.58 Å. At a charge of 0, with one unpaired electron and 58% of the atoms' spin on one Al and two B, it has 1 N at 2.15 Å and 3 B at 2.27 to 2.44 Å. At a charge of −1, it has 2 B at 2.03 Å and 2 N at 2.30 Å.", "From its element at 0 K, whatever else that would form, it costs 0.54 eV less.", "At a charge of +3 the defect can capture an electron from the conduction-band bottom, which frees 3.73 eV. The atoms then move, by 4.1 amu^½ Å in mass-weighted distance, and give 1.19 eV to phonons, so the emission peaks at 2.53 eV. Of that relaxation, 0.12 eV is the correction for the cell's size, mostly for the ions' polarisation beyond it. The motion and its forces are only those within the cell. By the forces that set off that motion, the phonons' mean energy is 46 meV, and so the Huang–Rhys factor is 26. That makes the band 0.55 eV wide at half its height in the cold, and 0.65 eV at 300 K. The two states' parabolas cross 1.3 eV up, which is the classical barrier to capture without light. Any error in HSE06's gap passes into these energies. This capture is at the level (+3/+2), 1.79 eV above the valence-band top and 3.73 eV below the conduction-band bottom. That isn't among the levels above, since the state at a charge of +2 misses being stable by 0.15 eV where it comes nearest. In that state, with one unpaired electron and 55% of the atoms' spin on one Al, it has 6 N at 2.35 Å and 6 B at 2.45 Å. Stiff modes rule the phonons' mean energy, so the Huang–Rhys factor is a lower bound. In our tests of an earlier version of this method in GaN, emission peaks were 0.15 to 0.9 eV too low, or 4 to 26% of its gap.", "Each layer's mean position in its plane was held, since in a supercell one defect can make whole layers slide, as it couldn't in a large crystal.", "At a charge of −2 the last electron lies on the host, is repelled by the defect, and is bound by less than the conduction-band bottom moves from r²SCAN to HSE06, so that charge isn't counted. Whether a charge more negative than −1 is stable isn't known, since that turns on an energy that this method can't give.", "These numbers aren't settled, and are only for information. With the Fermi level at the valence-band top, the formation energy came out at 16.76 eV at a charge of −2 and 22.60 eV at −3. Counted from the valence-band top, the runs put the level (−1/−2) at 5.33 eV.", "N₂ is taken as no richer than at 1000 K and 1 bar, and all else is at 0 K. With the Fermi level less than 0.13 eV above the valence-band top its energy is below zero, so it would form until it had pushed the Fermi level back.", "The size correction reaches 4.1 eV in the first supercell, so the energy at a charge of +3 and +2 is less sure. HSE06 often makes so wide a gap too narrow, by a few tenths of an eV or, in the widest, by over 2 eV, so levels may lie further from one edge or both than is given, and one just inside the true gap may be missed. The edges' error also passes into the formation energies of charged states, and of those with a shallow or localised carrier.", "The chemical potentials rest on energies at 0 K in r²SCAN+rVV10, by our DFT code, of the elements, the host and any competing phases, each relaxed within its symmetry and searched for lower magnetic states in small cells. Those phases were picked from lists of known and predicted crystals by earlier calculations and learned potentials' estimates, so one may have been missed. Unmeasured cells that seem to be only the host with a little of the guest weren't counted."], "on HSE06": ["Our DFT code then relaxed the perfect cell and nine of the defect's structures in HSE06, on the same lattice but without dispersion forces. The perfect cell's atoms hardly moved. The valence-band top is the perfect cell's highest level, moved by HSE06's step from its k-point to the true top, and the gap of 5.5 eV is HSE06's by our DFT code.", "A charge of −2 isn't counted, since in r²SCAN the last carrier at −2 lies on the host, and is repelled by the defect.", "At each structure's end our DFT code searched for a lower electronic state, with the net spin free. The atoms were held in that search, so it can miss a state that is lower only once they have moved. For the states that count it found none more than 0.03 eV lower.", "At a charge of −3 the defect was also relaxed from the structure and spin that it has in DD-RSH-CAM, which gave the state that counts, whose gain on relaxing is from there.", "With r²SCAN+rVV10, VASP also relaxed the states that are stable or nearly so in a larger supercell, of 200 atoms whose images lie 12.5 Å apart, and corrected them likewise. That changed their energies by +0.06 eV at +3, −0.03 eV at +2, −0.08 eV at +1, −0.11 eV at 0, −0.12 eV at −1, −0.31 eV at −2 and −0.32 eV at −3. HSE06 wasn't run in that cell, and its energies at those charges are given the same changes. A still larger cell might move a level by up to as much again, either way. Any other charge takes the change of the nearest one that was repeated, or of that one's earlier structure where the larger cell chose another.", "As the Fermi level rises through the gap, the defect's charge seems to go from +3 to +1, then 0, then −1, then −2. (+3/+1) lies 1.65 eV above the valence-band top and 3.86 eV below the conduction-band bottom. It takes more than one electron at once (negative U), and there the charge +2 lies 0.18 eV higher. (+1/0) lies 4.15 eV above the valence-band top and 1.37 eV below the conduction-band bottom. (0/−1) lies 4.48 eV above the valence-band top and 1.03 eV below the conduction-band bottom. (−1/−2) isn't settled, and came out 5.46 eV above the valence-band top and 0.05 eV below the conduction-band bottom.", "Counting from the valence-band top, the study from r²SCAN+rVV10's energies, in the same gap, has (+3/+1) at 1.63 eV; (+1/0) at 4.00 eV; (0/−1) at 4.57 eV; (−1/−2) at 5.33 eV. Not all of that study's levels are settled.", "At a charge of +3, it has 6 N at 2.08 Å and 6 B at 2.30 Å. At a charge of +1, it has 6 N at 2.54 Å and 6 B at 2.54 to 2.57 Å. At a charge of 0, with one unpaired electron and 54% of the atoms' spin on one Al and two B, it has 1 N at 2.14 Å and 3 B at 2.25 to 2.40 Å. At a charge of −1, it has 2 B at 2.01 Å and 2 N at 2.26 Å.", "The defect's own relaxation in HSE06 gained 0.01 eV at +3, 0.02 eV at +2, 0.02 eV at +1, 0.04 eV at 0, 0.04 eV at −1, 0.04 eV at −2 and 0.02 eV at −3.", "The following capture's numbers are only for information, and aren't settled, since one of its two states isn't counted as stable. At a charge of +3 the defect can capture an electron from the conduction-band bottom, which frees 3.68 eV. The atoms then move, by 3.9 amu^½ Å in mass-weighted distance, and give 1.22 eV to phonons, so the emission peaks at 2.46 eV. Of that relaxation, 0.14 eV is the correction for the cell's size, mostly for the ions' polarisation beyond it. The motion and its forces are only those within the cell. By the forces that set off that motion, the phonons' mean energy is 44 meV, and so the Huang–Rhys factor is 28. That makes the band 0.54 eV wide at half its height in the cold, and 0.66 eV at 300 K. The two states' parabolas cross 1.2 eV up, which is the classical barrier to capture without light. Any error in HSE06's gap passes into these energies. This capture is at the level (+3/+2), 1.83 eV above the valence-band top and 3.68 eV below the conduction-band bottom. That isn't among the levels above, since the state at a charge of +2 misses being stable by 0.18 eV where it comes nearest. In that state, with one unpaired electron and 43% of the atoms' spin on one Al, it has 6 N at 2.33 Å and 6 B at 2.44 Å.", "Each layer's mean position in its plane was held, since in a supercell one defect can make whole layers slide, as it couldn't in a large crystal. That near the conduction-band bottom, and at so high a charge, (−1/−2) may not lie in the gap at all, given the error of the correction for the cell's size.", "HSE06 often makes so wide a gap too narrow, by a few tenths of an eV or, in the widest, by over 2 eV, so levels may lie further from one edge or both than is given, and one just inside the true gap may be missed."], "on DD-RSH-CAM": ["Our DFT code then relaxed the perfect cell and nine of the defect's structures in DD-RSH-CAM, on the same lattice but without dispersion forces. The perfect cell's atoms hardly moved. The valence-band top is the perfect cell's highest level, moved by DD-RSH-CAM's step from its k-point to the true top, and the gap of 6.7 eV is DD-RSH-CAM's by our DFT code. DD-RSH-CAM's share of exact exchange falls from 100% at short range to 26% at long range, which is the inverse of the crystal's electronic permittivity, and is half way between at 0.3 Å.", "A charge of −3 isn't counted, since in r²SCAN the last carrier at −2 lies on the host, and is repelled by the defect.", "At each structure's end our DFT code searched for a lower electronic state, with the net spin free. The atoms were held in that search, so it can miss a state that is lower only once they have moved. For the states that count it found none more than 0.03 eV lower.", "At a charge of −3 the defect was also relaxed from the structure and spin that it has in HSE06, which gave no clearly lower state that it holds tightly.", "With r²SCAN+rVV10, VASP also relaxed the states that are stable or nearly so in a larger supercell, of 200 atoms whose images lie 12.5 Å apart, and corrected them likewise. That changed their energies by +0.06 eV at +3, −0.03 eV at +2, −0.08 eV at +1, −0.11 eV at 0, −0.12 eV at −1, −0.31 eV at −2 and −0.32 eV at −3. DD-RSH-CAM wasn't run in that cell, and its energies at those charges are given the same changes. A still larger cell might move a level by up to as much again, either way. Any other charge takes the change of the nearest one that was repeated, or of that one's earlier structure where the larger cell chose another.", "As the Fermi level rises through the gap, the defect's charge seems to go from +3 to +1, then 0, then −1, then −3. (+3/+1) lies 2.39 eV above the valence-band top and 4.34 eV below the conduction-band bottom. It takes more than one electron at once, but there the charge −2 lies 0.00 eV higher, so near that a negative U isn't shown.", "Counting from the valence-band top, the study from r²SCAN+rVV10's energies, in HSE06's gap of 5.5 eV, has (+3/+1) at 1.63 eV; (+1/0) at 4.00 eV; (0/−1) at 4.57 eV; (−1/−2) at 5.33 eV. That puts (+3/+1) 3.88 eV, (+1/0) 1.52 eV, (0/−1) 0.94 eV and (−1/−2) 0.19 eV below HSE06's conduction-band bottom. Not all of that study's levels are settled.", "At a charge of +3, it has 6 N at 2.07 Å and 6 B at 2.29 Å. At a charge of +1, it has 6 N at 2.52 Å and 6 B at 2.54 Å. At a charge of −1, it has 2 B at 2.01 Å and 2 N at 2.25 Å.", "The defect's own relaxation in DD-RSH-CAM gained 0.02 eV at +3, 0.03 eV at +2, 0.06 eV at +1, 0.07 eV at 0, 0.08 eV at −1, 0.08 eV at −2 and 0.36 eV at −3.", "The following capture's numbers are only for information, and aren't settled, since one of its two states isn't counted as stable. At a charge of +3 the defect can capture an electron from the conduction-band bottom, which frees 4.16 eV. The atoms then move, by 3.7 amu^½ Å in mass-weighted distance, and give 1.31 eV to phonons, so the emission peaks at 2.85 eV. Of that relaxation, 0.15 eV is the correction for the cell's size, mostly for the ions' polarisation beyond it. The motion and its forces are only those within the cell. By the forces that set off that motion, the phonons' mean energy is 45 meV, and so the Huang–Rhys factor is 29. That makes the band 0.57 eV wide at half its height in the cold, and 0.68 eV at 300 K. The two states' parabolas cross 1.5 eV up, which is the classical barrier to capture without light. Any error in DD-RSH-CAM's gap passes into these energies. This capture is at the level (+3/+2), 2.57 eV above the valence-band top and 4.16 eV below the conduction-band bottom. That isn't among the levels above, since the state at a charge of +2 misses being stable by 0.18 eV where it comes nearest. In that state, with one unpaired electron and 42% of the atoms' spin on one Al, it has 6 N at 2.31 Å and 6 B at 2.42 Å.", "Each layer's mean position in its plane was held, since in a supercell one defect can make whole layers slide, as it couldn't in a large crystal."]}, "run_times": ["HSE06 single point, with a search for lower states, in our DFT code (96 atoms): 127 s on 8 vCPUs (AMD EPYC).", "HSE06 relaxation, with a search for lower states, in our DFT code, 4 runs (96 to 97 atoms): 59 to 485 s each on 8 vCPUs (AMD EPYC, Intel Xeon).", "HSE06 band edges of the host in our DFT code (4 atoms): 4 s on 16 vCPUs (AMD EPYC).", "HSE06 relaxation, with a search for lower states, in our DFT code, 6 runs (97 atoms): 11 to 37 s each on one H200.", "DD-RSH-CAM single point, with a search for lower states, in our DFT code (96 atoms): 214 s on 8 vCPUs (AMD EPYC).", "DD-RSH-CAM relaxation, with a search for lower states, in our DFT code, 5 runs (96 to 97 atoms): 92 to 1,913 s each on 8 vCPUs (AMD EPYC, Intel Xeon).", "DD-RSH-CAM band edges of the host in our DFT code (4 atoms): 5 s on 16 vCPUs (AMD EPYC).", "DD-RSH-CAM relaxation, with a search for lower states, in our DFT code, 6 runs (97 atoms): 19 to 35 s each on one H200.", "HSE06 single point, with a search for lower states, in our DFT code (97 atoms): 13 s on one H200.", "DD-RSH-CAM single point, with a search for lower states, in our DFT code (97 atoms): 21 s on one H200.", "HSE06 single point of a reference in our DFT code (1 atoms): 12 s on 8 vCPUs (AMD EPYC).", "r²SCAN+rVV10 single point, with a search for lower states, in our DFT code, 6 runs (96 to 97 atoms): 48 to 138 s each on 8 vCPUs (AMD EPYC, Intel Xeon).", "r²SCAN+rVV10 single point of a reference in our DFT code (1 atoms): 3 s on 8 vCPUs (AMD EPYC).", "G₀W₀ of the host in our DFT code (4 atoms): 4 s on 32 vCPUs (AMD EPYC).", "G₀W₀ of a doped supercell in our DFT code, 3 runs (97 atoms): 28 to 32 s each on 16 vCPUs (AMD EPYC)."]}